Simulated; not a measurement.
{"title": "Surface group's replacement, on hydroxylated rutile SnO₂(110), with 4.7 terminal OH and 4.7 bridging OH per nm²: HCOOH replaces a surface OH with O₂CH, releasing H₂O", "sort": "surface group's replacement", "process": "Steps of this sort occur in a surface's treatment before or during atomic layer deposition. These molecules and this surface are one of many combinations that were calculated for comparison, and need not be a working process.", "equation": "OH* + HCOOH → O₂CH* + H₂O", "notation": "A star marks what is bound to the surface.", "surface": "hydroxylated rutile SnO₂(110), with 4.7 terminal OH and 4.7 bridging OH per nm²", "molecules": ["HCOOH, formic acid", "H₂O, water"], "series": [{"series": "on several surfaces: HCOOH replaces a surface OH with O₂CH, releasing H₂O", "what_changes": "the surface", "here": "hydroxylated rutile SnO₂(110), with 4.7 terminal OH and 4.7 bridging OH per nm²"}, {"series": "on hydroxylated rutile SnO₂(110), with 4.7 terminal OH and 4.7 bridging OH per nm²: HY replaces a surface OH with Y, releasing H₂O", "what_changes": "the molecule HY", "here": "HCOOH"}], "method": {"slab": "The slab was cut from the bulk crystal, with 4 trilayers, of which the lowest 2 are held. Water was split on it, at places that were sought with the learned potential PET-MAD and ranked in r²SCAN+rVV10. Its back has the same ending, which is held too. The cell has r²SCAN+rVV10's own lattice constants. Binding on this face changes with the number of layers. On the bare slab, split water is bound about 0.1 eV (6%) more weakly than with five or six. For this record DFT relaxed all but the 90 held atoms of the slab's 180 (Sn₄₈H₂₄O₁₀₈), in a periodic cell of 11.71 by 11.71 Å at 70° (1.29 nm²) that is 30 Å high.", "dft": "Plane-wave PAW DFT in our DFT code, with a cutoff of 540 eV (around which the plane waves fade out), the Γ point alone, Gaussian smearing of 0.01 eV and a dipole correction. Each gas is one molecule in a box, at the same cutoff. Structures were converged on r²SCAN+rVV10's own forces, to 0.03 eV/Å unless a doubt says otherwise, by our optimiser, in which a learned potential only chooses the next point. Each energy is then a single point with a search for lower electronic states, magnetic ones included. The values in HSE06-D3(BJ), rev-vdW-DF2, RPBE and ωB97M-V are such single points on r²SCAN+rVV10's structures, and not those methods' own minima or saddles. RPBE has no dispersion term, so can put a state that dispersion binds, as it does a large adsorbed molecule, far too high.", "search": "Paths were searched with the potential PET-MAD (PET-MAD-S 1.6, learned from r²SCAN without spin), with D3(BJ) added. From 2 choices of reacting atoms it relaxed 208 poses with the bonds half made, tried to climb from 20 of them to saddles, and drove the bonds from 20 other starts, and found 29 paths, repeats included. The choices were of these sorts: in place of an OH bonded to one Sn, with the molecule's hydrogen going straight to the OH; in place of an OH bonded to one Sn, with the acid's other oxygen binding. A second learned potential made 133 further searches for saddles and relaxed 200 poses of the adsorbed gas. 5 of the lowest paths were then tried in DFT. The record gives one that runs downhill from the gas if there is one, and otherwise the lowest, preferring those without side reactions. Each saddle has a negative curvature in DFT, and was followed down on both sides. A lower path, or another reaction altogether, may exist. Any barrier between the gas and the path's start wasn't searched for in DFT.", "zero_point_terms": "They are harmonic, from the vibrations of 13 atoms at and around the reacting bonds, with all the others held. Each is for r²SCAN+rVV10's own states, and needn't suit a method whose value is between others.", "warnings": "The optimiser's points go through the program's interface for dynamics, which can warn of a trajectory's energy whenever the search jumps to an unrelated structure. A real change of electronic state at a given structure shows against its single point, and is then listed as a doubt."}, "known_errors": ["This sort of step hasn't been checked against measurements. Where 17 of our saddles' energies from the gas were set against experiments, mostly for small molecules on silicon and metals, r²SCAN+rVV10 was off by 0.38 eV on average (70% of their mean size), and too low in 16. On the same structures the error was 0.30 eV (55%) in rev-vdW-DF2, 0.28 eV (51%) in RPBE.", "In 97 random steps of this kind, searched with one potential, a second search with twice the tries found a path more than 0.1 eV lower, or one with no barrier, in 16, where barriers averaged 0.9 eV. Three slower ones hadn't ended, and neither search can find a mechanism that wasn't among its routes.", "On our structures, mostly of non-metals, VASP's single points repeated 133 of r²SCAN+rVV10's barriers to 0.008 eV on average (1% of their mean size), and 159 reaction energies to 0.012 eV (1%). A finer k-mesh moved such values by under 0.01 eV on average (under 1%), and by 0.17 eV at most.", "Energies are electronic ones, extrapolated to no smearing, with no zero-point, thermal or entropy terms and no spin–orbit coupling. They hold for this slab and coverage, and the slab's size wasn't varied for this case."], "reacting_bonds": {"site_and_mechanism": "in place of an OH bonded to one Sn, with the acid's other oxygen binding", "bonds_to_form": ["H184–O174", "Sn144–O183"], "bonds_to_break": ["O181–H184"], "bonds_free_to_break_or_stay": ["Sn144–O174"]}, "outcome": "One saddle was found on the path.", "values": [{"quantity": "barrier", "definition": "The energy of the saddle less that of the path's start.", "eV": {"r²SCAN+rVV10": 0.94, "HSE06-D3(BJ)": 1.08, "rev-vdW-DF2": 0.95, "RPBE": 1.24, "ωB97M-V": 0.93}, "agreement": "The slab's 4 methods with dispersion span 0.15 eV, or 16% of r²SCAN+rVV10's value.", "zero_point_term_to_add_eV": {"r²SCAN+rVV10": 0.03}}, {"quantity": "saddle's energy from the gas", "definition": "The energy of the saddle less that of the reactants apart. It's negative where the saddle lies below the gas's level.", "eV": {"r²SCAN+rVV10": 0.17, "HSE06-D3(BJ)": 0.29, "rev-vdW-DF2": 0.31, "RPBE": 1.05, "ωB97M-V": 0.23}, "agreement": "The slab's 4 methods with dispersion agree on the sign, and span 0.14 eV, or 82% of r²SCAN+rVV10's value. RPBE, without dispersion, has the same sign as r²SCAN+rVV10.", "zero_point_term_to_add_eV": {"r²SCAN+rVV10": 0.04}}, {"quantity": "reverse barrier", "definition": "The energy of the saddle less that of the path's end.", "eV": {"r²SCAN+rVV10": 0.58, "HSE06-D3(BJ)": 0.69, "rev-vdW-DF2": 0.61, "RPBE": 0.8, "ωB97M-V": 0.64}, "agreement": "The slab's 4 methods with dispersion span 0.11 eV, or 19% of r²SCAN+rVV10's value.", "zero_point_term_to_add_eV": {"r²SCAN+rVV10": 0.03}}, {"quantity": "adsorption energy", "definition": "The energy of the path's start less that of the reactants apart. It's negative where the gas binds, before it reacts. Only places near the reacting sites were searched.", "eV": {"r²SCAN+rVV10": -0.77, "HSE06-D3(BJ)": -0.79, "rev-vdW-DF2": -0.64, "RPBE": -0.19, "ωB97M-V": -0.71}, "agreement": "The slab's 4 methods with dispersion agree on the sign, and span 0.15 eV, or 19% of r²SCAN+rVV10's value. RPBE, without dispersion, has the same sign as r²SCAN+rVV10.", "zero_point_term_to_add_eV": {"r²SCAN+rVV10": 0.01}}, {"quantity": "reaction energy", "definition": "The energy of the products apart less that of the reactants apart. It's negative where the step releases energy. The surface after was relaxed from this path's end, and may not be in its lowest form.", "eV": {"r²SCAN+rVV10": 0.03, "HSE06-D3(BJ)": -0.01, "rev-vdW-DF2": 0.06, "RPBE": 0.26, "ωB97M-V": 0.0}, "agreement": "The slab's 4 methods with dispersion lie on both sides of zero, and span 0.07 eV.", "zero_point_term_to_add_eV": {"r²SCAN+rVV10": -0.08}}, {"quantity": "reaction energy to the lowest product found", "definition": "The same equation's energy, to the lowest product of a separate search over sites and conformers, which a learned potential proposed and DFT relaxed. No path to that product was calculated. This case's series take this value. Its route or site, before it relaxed: in place of an OH bonded to one Sn, with the acid's other oxygen binding. In it Sn144 is bonded to O135, O138, O126, O151, O154 and O183; O181 is bonded to C182; O183 is bonded to C182 and Sn144.", "eV": {"r²SCAN+rVV10": -0.19, "HSE06-D3(BJ)": -0.24, "rev-vdW-DF2": -0.1, "RPBE": 0.09, "ωB97M-V": -0.21}, "agreement": "The slab's 4 methods with dispersion agree on the sign, and span 0.14 eV, or 74% of r²SCAN+rVV10's value. RPBE, without dispersion, has the opposite sign to r²SCAN+rVV10."}, {"quantity": "reaction energy before anything leaves", "definition": "The energy of the path's end less that of the reactants apart.", "eV": {"r²SCAN+rVV10": -0.41, "HSE06-D3(BJ)": -0.4, "rev-vdW-DF2": -0.31, "RPBE": 0.26, "ωB97M-V": -0.41}, "agreement": "The slab's 4 methods with dispersion agree on the sign, and span 0.10 eV, or 24% of r²SCAN+rVV10's value. RPBE, without dispersion, has the opposite sign to r²SCAN+rVV10.", "zero_point_term_to_add_eV": {"r²SCAN+rVV10": 0.01}}, {"quantity": "desorption energy of what leaves", "definition": "The energy of the products apart less that of the path's end. It includes the surface's relaxation afterwards, and no barrier to it was searched for.", "eV": {"r²SCAN+rVV10": 0.45, "HSE06-D3(BJ)": 0.4, "rev-vdW-DF2": 0.37, "RPBE": 0.01, "ωB97M-V": 0.41}, "agreement": "The slab's 4 methods with dispersion agree on the sign, and span 0.08 eV, or 18% of r²SCAN+rVV10's value.", "zero_point_term_to_add_eV": {"r²SCAN+rVV10": -0.1}}], "rate_constants": {"about": "log₁₀ of rates in s⁻¹ over one saddle at one site, by harmonic transition-state theory. Each takes its method's energies, and r²SCAN+rVV10's quantum vibrations of the atoms that the zero-point terms cover, with those under 50 cm⁻¹ raised to that. The spread is that of the methods with dispersion. It isn't the whole error, since tunnelling, other paths, anharmonic motion and the other atoms' entropy are left out. None is given where a barrier is too low for the theory, or from a molecule that the method binds by under 3kT. They haven't been checked against measurements, and aren't rates of growth or etching.", "tables": [{"of": "From the gas over the saddle. It's for a free site and an ideal gas at 1 Torr, and holds while adsorbed molecules mostly desorb again. None is given where they would mostly fill the site.", "rates": [{"celsius": 100, "log10_per_second": {"r²SCAN+rVV10": -2.5, "HSE06-D3(BJ)": -4.2, "rev-vdW-DF2": -4.4, "RPBE": -14.5, "ωB97M-V": -3.3}, "spread_in_decades": 1.9}, {"celsius": 200, "log10_per_second": {"r²SCAN+rVV10": -1.8, "HSE06-D3(BJ)": -3.1, "rev-vdW-DF2": -3.3, "RPBE": -11.3, "ωB97M-V": -2.5}, "spread_in_decades": 1.5}, {"celsius": 300, "log10_per_second": {"r²SCAN+rVV10": -1.4, "HSE06-D3(BJ)": -2.4, "rev-vdW-DF2": -2.6, "RPBE": -9.2, "ωB97M-V": -1.9}, "spread_in_decades": 1.2}, {"celsius": 400, "log10_per_second": {"r²SCAN+rVV10": -1.0, "HSE06-D3(BJ)": -1.9, "rev-vdW-DF2": -2.1, "RPBE": -7.7, "ωB97M-V": -1.5}, "spread_in_decades": 1.1}]}, {"of": "From the path's start over the saddle. The molecule can desorb instead, so this doesn't rank gases by how readily they react.", "rates": [{"celsius": 100, "log10_per_second": {"r²SCAN+rVV10": -0.9, "HSE06-D3(BJ)": -2.8, "rev-vdW-DF2": -1.0, "RPBE": -5.0, "ωB97M-V": -0.8}, "spread_in_decades": 2.0}, {"celsius": 200, "log10_per_second": {"r²SCAN+rVV10": 2.0, "HSE06-D3(BJ)": 0.4, "rev-vdW-DF2": 1.8, "RPBE": -1.3, "ωB97M-V": 2.0}, "spread_in_decades": 1.6}, {"celsius": 300, "log10_per_second": {"r²SCAN+rVV10": 3.8, "HSE06-D3(BJ)": 2.5, "rev-vdW-DF2": 3.7, "RPBE": 1.1, "ωB97M-V": 3.8}, "spread_in_decades": 1.3}, {"celsius": 400, "log10_per_second": {"r²SCAN+rVV10": 5.1, "HSE06-D3(BJ)": 4.0, "rev-vdW-DF2": 5.0, "RPBE": 2.8, "ωB97M-V": 5.1}, "spread_in_decades": 1.1}]}, {"of": "Backwards from the path's end over the saddle. The molecule can desorb instead, so this doesn't rank gases by how readily they react.", "rates": [{"celsius": 100, "log10_per_second": {"r²SCAN+rVV10": 3.4, "HSE06-D3(BJ)": 1.9, "rev-vdW-DF2": 3.0, "RPBE": null, "ωB97M-V": 2.7}, "spread_in_decades": 1.5}, {"celsius": 200, "log10_per_second": {"r²SCAN+rVV10": 5.1, "HSE06-D3(BJ)": 3.9, "rev-vdW-DF2": 4.8, "RPBE": null, "ωB97M-V": 4.5}, "spread_in_decades": 1.2}, {"celsius": 300, "log10_per_second": {"r²SCAN+rVV10": 6.2, "HSE06-D3(BJ)": 5.2, "rev-vdW-DF2": 5.9, "RPBE": null, "ωB97M-V": 5.7}, "spread_in_decades": 1.0}, {"celsius": 400, "log10_per_second": {"r²SCAN+rVV10": 6.9, "HSE06-D3(BJ)": 6.1, "rev-vdW-DF2": 6.7, "RPBE": null, "ωB97M-V": 6.5}, "spread_in_decades": 0.8}]}]}, "notes": ["The first path began above the adsorbed complex, and had its top at +0.26 eV from the reactants apart in r²SCAN+rVV10. So the potential also drove the step's bonds from that complex, and DFT tried the lowest of those paths. This record gives the second path. The first's last energy is +0.10 eV."], "states": {"about": "All of these are r²SCAN+rVV10's, unless a key names another method. An atom's number is its place in the cell, and a bonded neighbour is any atom within about 1.3 times the sum of the covalent radii, which at a saddle can be a mere contact. Energies count from the surface before the step, with any arriving gas far away. An imaginary wavenumber is from DFT's curvature along a direction that the optimiser's model gave, so its size is a lower limit. Stiff vibrations are the harmonic ones above 1300 cm⁻¹, of the atoms around the reacting bonds alone. A slab's gap and edges are those of the whole thin slab at its k-points, surface states and underside included, so they aren't the material's own. Where a molecule has no bound empty level, its LUMO is a state of its box. The dipole is the whole cell's, and is positive where its positive end is on top.", "in_order": [{"state": "the surface before the step", "is": "a minimum", "lengths_Å": {"Sn144–O174": 2.02}, "stiff_vibrations_per_cm": [3735], "bonded_neighbours_Å": {"Sn144": "O174 2.02, O126 2.06, O138 2.07, O135 2.08, O151 2.09, O154 2.09", "O174": "H175 0.97, Sn144 2.02"}, "bader_charges_e": {"Sn144": 2.6, "O174": -1.24}, "gap_eV": {"r²SCAN+rVV10": 2.29, "HSE06-D3(BJ)": 3.39}, "band_edges_from_the_vacuum_eV": {"r²SCAN+rVV10": {"highest_filled": -7.49, "lowest_empty": -5.2}, "HSE06-D3(BJ)": {"highest_filled": -8.39, "lowest_empty": -4.99}}, "dipole_e_Å": 0.0}, {"state": "the arriving gas", "is": "a molecule of CH₂O₂", "lengths_Å": {"O181–H184": 0.97}, "stiff_vibrations_per_cm": [1303, 1405, 1809, 3031, 3708], "bonded_neighbours_Å": {"O181": "H184 0.97, C182 1.34", "O183": "C182 1.20", "H184": "O181 0.97"}, "bader_charges_e": {"O181": -1.15, "O183": -1.21, "H184": 0.59}, "homo_lumo_gap_eV": {"r²SCAN+rVV10": 6.06, "HSE06-D3(BJ)": 7.47}}, {"state": "the path's start", "is": "a minimum", "energy_eV": -0.77, "lengths_Å": {"H184–O174": 1.38, "Sn144–O183": 4.78, "O181–H184": 1.07, "Sn144–O174": 2.02}, "stiff_vibrations_per_cm": [1341, 1404, 1473, 1640, 2016, 3024, 3599], "bonded_neighbours_Å": {"Sn144": "O174 2.02, O138 2.06, O126 2.07, O135 2.07, O151 2.09, O154 2.09", "O174": "H175 0.97, Sn144 2.02", "O181": "H184 1.07, C182 1.30", "O183": "C182 1.22", "H184": "O181 1.07"}, "bader_charges_e": {"Sn144": 2.62, "O174": -1.26, "O181": -1.24, "O183": -1.24, "H184": 0.66, "sum over the atoms from the gas": -0.03}, "gap_eV": {"r²SCAN+rVV10": 2.29, "HSE06-D3(BJ)": 3.39}, "dipole_e_Å": 0.07}, {"state": "the saddle", "is": "a saddle", "energy_eV": 0.17, "lengths_Å": {"H184–O174": 0.97, "Sn144–O183": 2.29, "O181–H184": 1.83, "Sn144–O174": 2.59}, "angles_deg": {"O181–H184–O174": 150, "Sn144–O174–H184": 107, "O174–Sn144–O183": 64}, "imaginary_wavenumber_per_cm": 89, "stiff_vibrations_per_cm": [1401, 1624, 1669, 2940, 3515, 3595], "bonded_neighbours_Å": {"Sn144": "O135 2.05, O154 2.06, O151 2.08, O138 2.09, O126 2.15, O183 2.29", "O174": "H184 0.97, H175 0.98", "O181": "C182 1.22", "O183": "C182 1.29, Sn144 2.29", "H184": "O174 0.97"}, "bader_charges_e": {"Sn144": 2.6, "O174": -1.22, "O181": -1.25, "O183": -1.27, "H184": 0.62}, "gap_eV": {"r²SCAN+rVV10": 2.09, "HSE06-D3(BJ)": 3.16}, "dipole_e_Å": 0.01}, {"state": "the path's end", "is": "a minimum", "energy_eV": -0.41, "lengths_Å": {"H184–O174": 0.96, "Sn144–O183": 2.08, "O181–H184": 4.06, "Sn144–O174": 4.26}, "stiff_vibrations_per_cm": [1396, 1675, 1708, 3019, 3594, 3818], "bonded_neighbours_Å": {"Sn144": "O138 2.06, O126 2.07, O154 2.07, O135 2.07, O151 2.08, O183 2.08", "O174": "H184 0.96, H175 0.97", "O181": "C182 1.21", "O183": "C182 1.32, Sn144 2.08", "H184": "O174 0.96"}, "bader_charges_e": {"Sn144": 2.61, "O174": -1.2, "O181": -1.24, "O183": -1.26, "H184": 0.57}, "gap_eV": {"r²SCAN+rVV10": 1.5, "HSE06-D3(BJ)": 2.61}, "dipole_e_Å": -0.35}, {"state": "the surface after the step", "is": "a minimum", "lengths_Å": {"Sn144–O183": 2.09}, "stiff_vibrations_per_cm": [1389, 1708, 2975], "bonded_neighbours_Å": {"Sn144": "O126 2.06, O138 2.06, O135 2.06, O154 2.07, O151 2.07, O183 2.09", "O181": "C182 1.21", "O183": "C182 1.31, Sn144 2.09"}, "bader_charges_e": {"Sn144": 2.61, "O181": -1.23, "O183": -1.27}, "gap_eV": {"r²SCAN+rVV10": 1.82, "HSE06-D3(BJ)": 2.9}, "band_edges_from_the_vacuum_eV": {"r²SCAN+rVV10": {"highest_filled": -7.15, "lowest_empty": -5.33}, "HSE06-D3(BJ)": {"highest_filled": -8.03, "lowest_empty": -5.13}}, "dipole_e_Å": -0.1}, {"state": "the leaving gas", "is": "a molecule of H₂O", "lengths_Å": {"H184–O174": 0.96}, "stiff_vibrations_per_cm": [1642, 3810, 3911], "bonded_neighbours_Å": {"O174": "H175 0.96, H184 0.96", "H184": "O174 0.96"}, "bader_charges_e": {"O174": -1.14, "H184": 0.57}, "homo_lumo_gap_eV": {"r²SCAN+rVV10": 7.22, "HSE06-D3(BJ)": 7.97}}]}, "structures": {"about": "Positions in Å of the reacting groups and the atoms that hold them, with the vacuum along +z. The slab is periodic in its plane, so two bonded atoms may be printed a cell apart. The minima and saddles are r²SCAN+rVV10's.", "the path's start": "O126 5.98 8.20 16.46; O135 3.85 8.45 18.31; O138 6.46 10.27 18.39; Sn144 5.90 8.29 18.53; O151 5.35 6.28 18.59; O154 7.99 8.13 18.68; O174 5.67 8.34 20.54; H175 4.89 7.80 20.77; O181 6.43 9.68 22.43; C182 5.67 10.67 22.78; O183 4.65 11.05 22.22; H184 6.05 9.14 21.59; H185 6.02 11.18 23.69", "the saddle": "O126 5.97 8.22 16.51; O135 3.89 8.46 18.47; O138 6.46 10.25 18.34; Sn144 5.92 8.25 18.66; O151 5.33 6.27 18.38; O154 7.97 8.11 18.77; O174 5.93 6.75 20.76; H175 4.99 6.77 21.01; O181 7.03 8.78 22.19; C182 6.08 9.44 21.79; O183 5.50 9.32 20.64; H184 6.44 7.21 21.45; H185 5.62 10.22 22.42", "the path's end": "O126 5.98 8.19 16.46; O135 3.86 8.46 18.33; O138 6.45 10.27 18.34; Sn144 5.92 8.29 18.52; O151 5.35 6.30 18.66; O154 7.98 8.13 18.63; O174 5.11 5.86 21.93; H175 4.34 6.25 21.49; O181 7.44 8.37 21.61; C182 6.23 8.43 21.59; O183 5.48 8.64 20.53; H184 5.19 4.99 21.53; H185 5.63 8.33 22.50"}, "run_times": ["search for the step's paths with the learned potential PET-MAD and D3(BJ) (185 atoms): 5,942 s on 16 vCPUs (AMD EPYC).", "first guesses at the step's saddles with the learned potential PET-MAD and D3(BJ) (185 atoms): 326 s on 16 vCPUs (Intel Xeon).", "searches for saddles and their ends with a learned potential, and not DFT, 3 runs (185 atoms): 26 to 140 s each on one shared H100.", "turning groups about their bonds, with no energies: 3 s on 4 vCPUs (Intel Xeon).", "relaxations with a learned potential, and not DFT, 2 runs (182 to 185 atoms): 15 to 27 s each on one shared H100.", "checks of the proposed structures with the learned potential PET-MAD and D3(BJ), 2 runs (185 atoms): 42 to 190 s each on 8 vCPUs (Intel Xeon).", "r²SCAN+rVV10 relaxation in our DFT code, with the learned potential PET-MAD choosing the steps, 11 runs (180 to 185 atoms): 53 to 299 s each on 16 vCPUs (AMD EPYC, AMD EPYC 9755, Intel Xeon).", "r²SCAN+rVV10 single point in our DFT code, with a search for lower electronic states, 17 runs (180 to 185 atoms): 74 to 293 s each on 16 vCPUs (AMD EPYC, AMD EPYC 9755, Intel Xeon).", "r²SCAN+rVV10 relaxation of a molecule in our DFT code, with the learned potential PET-MAD choosing the steps, 3 runs (3 to 5 atoms): 18 to 32 s each on 8 vCPUs (AMD EPYC, AMD EPYC 9755).", "r²SCAN+rVV10 single point of a molecule in our DFT code, with a search for lower electronic states, 3 runs (3 to 5 atoms): 16 to 25 s each on 8 vCPUs (AMD EPYC, AMD EPYC 9755).", "r²SCAN+rVV10 search for saddles and their ends in our DFT code, with the learned potential PET-MAD choosing the steps, 2 runs (185 atoms): 909 to 1,040 s each on 16 vCPUs (AMD EPYC, AMD EPYC 9755).", "search for the lowest product with the learned potential PET-MAD and D3(BJ) (185 atoms): 887 s on 16 vCPUs (AMD EPYC).", "rev-vdW-DF2 single point in our DFT code, with a search for lower electronic states, 2 runs (180 to 182 atoms): 75 to 96 s each on 16 vCPUs (AMD EPYC, Intel Xeon).", "RPBE single point in our DFT code, with a search for lower electronic states, 2 runs (180 to 182 atoms): 78 to 93 s each on 16 vCPUs (Intel Xeon, Intel Xeon Platinum 8488C).", "HSE06-D3(BJ) single point in our DFT code, with a search for lower electronic states (182 atoms): 19 s on one H100.", "ωB97M-V single point in our DFT code, with a search for lower electronic states, 2 runs (180 to 182 atoms): 33 to 35 s each on one H100.", "rev-vdW-DF2 single point of a molecule in our DFT code, with a search for lower electronic states, 3 runs (3 to 5 atoms): 10 to 16 s each on 8 vCPUs (AMD EPYC, AMD EPYC 9755).", "RPBE single point of a molecule in our DFT code, with a search for lower electronic states, 3 runs (3 to 5 atoms): 6 to 8 s each on 8 vCPUs (AMD EPYC, AMD EPYC 9755).", "HSE06-D3(BJ) single point of a molecule in our DFT code, with a search for lower electronic states, 3 runs (3 to 5 atoms): 11 to 16 s each on 8 vCPUs (AMD EPYC, AMD EPYC 9755).", "ωB97M-V single point of a molecule in our DFT code, with a search for lower electronic states, 3 runs (3 to 5 atoms): 32 to 59 s each on 8 vCPUs (AMD EPYC, AMD EPYC 9755).", "HSE06-D3(BJ) single point in our DFT code, with a search for lower electronic states (180 atoms): 826 s on 16 vCPUs (Intel Xeon).", "rev-vdW-DF2 single points on 4 structures in our DFT code, with a search for lower electronic states, 2 runs (185 atoms): 360 to 578 s each on 16 vCPUs (AMD EPYC 9755, Intel Xeon).", "RPBE single points on 4 structures in our DFT code, with a search for lower electronic states, 2 runs (185 atoms): 270 to 407 s each on 16 vCPUs (AMD EPYC, AMD EPYC 9755).", "HSE06-D3(BJ) single points on 4 structures in our DFT code, with a search for lower electronic states, 2 runs (185 atoms): 68 to 74 s each on one H100.", "ωB97M-V single points on 4 structures in our DFT code, with a search for lower electronic states, 2 runs (185 atoms): 134 to 138 s each on one H100.", "r²SCAN+rVV10 force constants by finite differences in our DFT code, 9 runs (180 to 185 atoms): 856 to 2,412 s each on 16 vCPUs (AMD EPYC 9755, Intel Xeon).", "r²SCAN+rVV10 force constants by finite differences in our DFT code, 3 runs (3 to 5 atoms): 35 to 65 s each on 8 vCPUs (AMD EPYC, AMD EPYC 9755).", "search for paths from the adsorbed complex with the learned potential PET-MAD and D3(BJ) (185 atoms): 2,331 s on 8 vCPUs (AMD EPYC 9755).", "r²SCAN+rVV10 search for a saddle in our DFT code, with the learned potential PET-MAD choosing the steps (185 atoms): 278 s on 16 vCPUs (AMD EPYC 9755)."]}